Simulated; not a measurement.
{"formula": "LiGd2FeO6", "space_group": "R-3", "property": "refractive index and optical absorption", "method": {"name": "r²SCAN+U by independent particles, moved to HSE06's gap, without excitons, local fields, phonons or spin–orbit coupling", "program": "dft", "known_error": "We have no test on magnets, and in our tests on 54 other crystals with direct gaps over 1.2 eV, it missed the refractive index measured below the gap by 3% on average."}, "notes": ["In a magnet one shift for all transitions is crude, and those within an ion's own shell, which colour many such crystals, are missing. r²SCAN+U misplaces the f levels of Gd, so the transitions from or to them are unreliable.", "The onsets share the error of HSE06's gap. In our tests on 44 magnetic insulators of 3d metals, HSE06 missed the measured gap, mostly an edge of absorption, by 0.7 eV on average, and was usually too wide.", "The remaining notes are on the crystal's structure and ground state.", "In our tests on oxides, the gap in r²SCAN with a U missed measured ones by 0.5 eV on average, and was about as often too wide as too narrow.", "r²SCAN+U can choose the wrong magnetic order, or give one to a crystal that really has none."], "structure": {"cell": {"a": 5.399, "c": 12.578}, "sites": [["Li", "3a", 0, 0, 0], ["Gd", "6c", 0, 0, 0.2509], ["Fe", "3b", 0, 0, 0.5], ["O", "18f", 0.0202, 0.4331, 0.2492]], "relaxed_in": "r²SCAN+U (U = 2.5 eV on Fe)", "starting_structure": "a guess, made by putting other elements into another crystal's structure, and relaxing or resizing it with learned potentials"}, "values": {"refractive_index_at_long_wavelengths": 2.52, "electronic_permittivity": 6.33, "refractive_index_at_589_nm": 2.77, "refractive_index_at_589_nm_by_polarisation": {"across c": 2.76, "along c": 2.77}, "birefringence_at_long_wavelengths": 0.018, "birefringence_at_589_nm": 0.007, "abbe_number": 6.0, "onset_of_direct_absorption_at_1_per_μm_eV": 2.84, "onset_above_band_gap_eV": 0.18, "onset_of_direct_absorption_at_10_per_μm_eV": 2.97, "direct_absorption_at_589_nm_per_μm": 0, "efficiency_of_an_ideal_solar_cell_0.5_μm_thick_by_direct_absorption_percent": 6.1}, "ground_state": {"method": "r²SCAN+U", "program": "dft", "energy_above_hull_meV_per_atom": 28, "magnetic_order": "antiferromagnetic"}, "notes_on_the_results": {"notes": ["Every transition is moved up by 0.89 eV, which makes the least direct gap 2.82 eV, as in HSE06. The band gap in HSE06 is 2.66 eV, and without phonons nothing is absorbed between the two.", "The transition across r²SCAN+U's least direct gap is weak: its Kane energy 2|p|²/m is 0.25 eV, as a mean over polarisations (0.37 across c and 0.00 along c). That is summed over the 2 transitions within about 0.03 eV of the lowest. The first transition at that point whose mean Kane energy is 1 eV or more lies 1.04 eV higher.", "The polarisations' onsets lie close together: their spread, from where one reaches 1 per μm to where all do, is 0.06 eV.", "Up to 10 eV, the mean ε₂, smoothed by 0.1 eV, has peaks of 9.9 at 3.6 eV, 5.4 at 5.0 eV, 4.0 at 6.4 eV and 5.9 at 9.1 eV.", "Sunlight (AM1.5G) offers 4.4 mA/cm² above the band gap of 2.66 eV, of which a film 500 nm thick on a mirror, with no reflection at its front, absorbs 2.8 by direct transitions. With only the radiative loss of a perfect absorber with that gap, a film's efficiency would be 6.1%.", "The remaining notes are on the crystal's structure and ground state.", "Another structure of this formula, one from our own calculations in space group P2_1/c, lies 27 meV per atom below the crystal."]}, "run_times": {"this_property": ["HSE06 single point (20 atoms, 32 k-points, spin-polarised): 30 s on 16 vCPUs (Intel Xeon).", "r²SCAN+U single point with independent-particle optics (20 atoms, 242 k-points, 121-point k-mesh for the optics, 200 bands, k·p interpolation between the k-points, spin-polarised): 88 s on 16 vCPUs (Intel Xeon).", "r²SCAN+U single point with independent-particle optics (20 atoms, 242 k-points, 1 k-point for the optics, 85 empty bands, spin-polarised): 26 s on 16 vCPUs (Intel Xeon).", "Together these used 38 vCPU-minutes."]}}